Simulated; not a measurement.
{"formula": "MnAg4Au3", "space_group": "C2/m", "property": "magnetic ground state among collinear orders", "method": {"name": "r²SCAN", "program": "dft", "known_error": "On metals of V to Ni other than oxides and halides in our tests, it told rightly whether a magnet has a net moment or is an antiferromagnet in 82 of 96, made strong magnets' net moments 14% too large on average, and gave moments to 13 of 22 that have no magnetic order. Its competing phases and elements may have used any of our builds. Put on one zero, their energies agreed within 0.13 meV per atom in nine of ten, but about one magnetic run in fifty ended in another state."}, "notes": ["The moments are spins alone, and a site's is that within a sphere whose radius is about 0.4 of its atom's shortest bond.", "The values with spin–orbit coupling rest on a further run, with no atom moved and the spins started along c. All the others leave it out.", "Plain r²SCAN's moments in the antiferromagnetic metals that we tested were about right where the measured ones are large, but 1 to 2 μB too high where those are about 2 μB or less. Plain r²SCAN also gives moments, small or large, to many metals that have no magnetic order."], "caution": "Some of these results are doubtful; see the notes after them.", "values": {"magnetic_order": "antiferromagnetic", "kind_of_order_is_decided_in_this_method": true, "net_moment_μB_per_formula_unit": 0.0, "site_moments_μB": {"Mn": [4.32, -4.32]}, "with_spin_orbit": {"sizes_of_spin_moments_μB": {"Mn": 4.32}}, "without_it_on_the_same_k_points": {"sizes_of_spin_moments_μB": {"Mn": 4.32}}, "list_of_orders": [{"order": "the ground state's order (spins opposed in all of the Mn–Mn pairs at 2.95 Å, none at 4.89 Å and half at 9.94 Å)", "energy_meV_per_magnetic_atom": -75}, {"order": "spins opposed in none of the Mn–Mn pairs at 2.95 Å, all at 4.89 Å and all at 9.94 Å", "energy_meV_per_magnetic_atom": -68}, {"order": "spins opposed in half of the Mn–Mn pairs at 2.95 Å, all at 4.89 Å and 1/4 at 9.94 Å", "energy_meV_per_magnetic_atom": -60}, {"order": "spins opposed in none of the Mn–Mn pairs at 2.95 Å, all at 4.89 Å and none at 9.94 Å", "energy_meV_per_magnetic_atom": -60}, {"order": "parallel spins", "energy_meV_per_magnetic_atom": 0}]}, "structure": {"cell": {"a": 19.766, "b": 2.906, "c": 4.945, "beta": 104.66}, "sites": [["Mn", "2a", 0, 0, 0], ["Ag", "4i", 0.1243, 0, 0.7866], ["Ag", "4i", 0.3772, 0, 0.7188], ["Au", "2d", 0, 0.5, 0.5], ["Au", "4i", 0.2497, 0, 0.2506]], "relaxed_in": "r²SCAN", "starting_structure": "a calculated one from the Alexandria database"}, "ground_state": {"method": "r²SCAN", "program": "dft", "energy_above_hull_meV_per_atom": 85}, "notes_on_the_results": {"notes": ["By their coarse meshes of k-points, the list's energies can be several meV off.", "Spins are opposed in all of the Mn–Mn pairs at 2.91 Å. The spins form alternating (110) layers, 2.9 Å apart.", "This is the lowest state found from eight collinear starts. The list's distances and energies, per Mn, are from rougher runs with fewer k-points, on the structure relaxed from parallel spins. With the two compared states relaxed and with the full k-points, this state lies 77 meV per Mn below parallel spins. The list leaves out further states, from −31 up.", "In its magnetic order, a distortion strains the crystal by up to 0.2%, which is averaged out in the structure that is given."]}}